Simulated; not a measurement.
{"formula": "BiNi2BP2O10", "space_group": "P2_1/m", "property": "Bader charges", "method": {"name": "r²SCAN+U (U = 2.4 eV on Ni), with Bader's analysis of the density", "program": "our DFT code", "known_error": "In our tests on over 100 crystals, our DFT code's and VASP's mean charges of an element differed by 0.01 e in the median, and by about 0.3 e at most, in perchlorates, where our DFT code's match a calculation with all the electrons."}, "notes": ["Sites are numbered by element in the order of the structure's list, and are given only where an element's atoms differ by 0.05 e or more.", "A Bader charge is not an oxidation state: in a salt it's usually smaller, and in an alloy it also counts how the atoms share the space.", "Our own script averages the atoms' charges, and gives any maximum of the density on a bond between two like atoms of a non-metal or metalloid to those atoms.", "The values leave out spin–orbit coupling.", "The remaining notes are on the crystal's structure and ground state.", "In our tests on oxides of divalent Mn or Ni, the gap in r²SCAN with a U was mostly too narrow, by up to 1.8 eV.", "r²SCAN+U can choose the wrong magnetic order, or give one to a crystal that really has none."], "structure": {"cell": {"a": 5.052, "b": 11.262, "c": 6.335, "beta": 107.1}, "sites": [["Bi", "2e", 0.2489, 0.25, 0.0566], ["Ni", "4f", 0.1509, 0.6058, 0.6648], ["B", "2e", 0.4377, 0.25, 0.512], ["P", "4f", 0.2937, 0.5645, 0.2144], ["O", "2e", 0.1513, 0.25, 0.3639], ["O", "2e", 0.6258, 0.25, 0.3743], ["O", "4f", 0.0833, 0.5492, 0.3451], ["O", "4f", 0.1463, 0.6253, 0.9922], ["O", "4f", 0.4303, 0.0518, 0.1815], ["O", "4f", 0.4658, 0.1446, 0.6542]], "relaxed_in": "r²SCAN+U (U = 2.4 eV on Ni)", "starting_structure": "a measured one from the Crystallography Open Database"}, "values": {"mean_charges_e": {"Bi": 2.07, "Ni": 1.42, "B": 2.45, "P": 3.89, "O": -1.51}, "charges_of_unlike_sites_e": {"O1": -1.39, "O2": -1.42, "O3": -1.51, "O4": -1.51, "O5": -1.52, "O6": -1.62}, "mean_basin_volumes_Å3": {"Bi": 19.0, "Ni": 9.3, "B": 1.2, "P": 2.7, "O": 12.8}}, "ground_state": {"method": "r²SCAN+U", "program": "our DFT code", "energy_above_hull_meV_per_atom": 0, "magnetic_order": "antiferromagnetic"}, "run_times": {"this_property": ["Our DFT code, r²SCAN+U single point with Bader charges (32 atoms, 126 k-points, spin-polarised): 2.1 min on 16 vCPUs (AMD EPYC)."]}}